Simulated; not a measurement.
{"formula": "Zr2ZnIn5", "space_group": "Pbam", "property": "Bader charges", "method": {"name": "r²SCAN, with Bader's analysis of the density", "program": "our DFT code", "known_error": "In our tests on over 100 crystals, our DFT code's and VASP's mean charges of an element differed by 0.01 e in the median, and by about 0.3 e at most, in perchlorates, where our DFT code's match a calculation with all the electrons."}, "notes": ["A Bader charge is not an oxidation state: in a salt it's usually smaller, and in an alloy it also counts how the atoms share the space.", "Our own script averages the atoms' charges, and gives any maximum of the density on a bond between two like atoms of a non-metal or metalloid to those atoms.", "Electrons between the atoms, as in an electride, count as an atom's unless the density has a maximum there."], "values": {"mean_charges_e": {"Zr": 1.16, "Zn": -0.31, "In": -0.4}, "mean_basin_volumes_Å3": {"Zr": 17.2, "Zn": 18.3, "In": 23.3}}, "structure": {"cell": {"a": 6.22, "b": 12.402, "c": 4.39}, "sites": [["Zr", "4g", 0.2459, 0.3747, 0], ["Zn", "2b", 0, 0, 0.5], ["In", "2d", 0, 0.5, 0.5], ["In", "4g", 0.2387, 0.1195, 0], ["In", "4h", 0.0032, 0.7551, 0.5]], "relaxed_in": "r²SCAN", "starting_structure": "a calculated one from the Alexandria database"}, "ground_state": {"method": "r²SCAN", "program": "our DFT code", "energy_above_hull_meV_per_atom": 35, "magnetic_order": "none"}, "run_times": {"this_property": ["Our DFT code, r²SCAN single point with Bader charges (16 atoms, 252 k-points): 18 s on 16 vCPUs (AMD EPYC)."]}}